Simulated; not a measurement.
{"reaction": "[WOCl₂(OH)(H₂O)₂] + H⁺ + e⁻ ⇌ [WCl₂(OH)₂(H₂O)₂]", "what": "Reduction of W(V) with 2 × chloride, at a net charge of 0, to W(IV), with a proton for each electron", "ligand": {"name": "chloride", "as_a_neutral_molecule": "HCl", "SMILES_without_its_movable_protons,_and_with_its_donors_numbered": "[Cl-:1]"}, "about": "An equilibrium in water at 25 °C and infinite dilution, of the sort that decides what wet etches, cleans and polishes dissolve and keep in solution. A complex here has one central atom, and is given in its lowest form found, with whatever number of bound waters that has. Ions and ligands are crossed to fill series, so many of these species would really precipitate, polymerise or react further, or form too slowly to be seen, and none of that is considered.", "series": ["Reduction of M(V) with 2 × chloride, at a net charge of 0, to M(IV), with a proton for each electron", "Reduction of W(V) with 2 × L, at a net charge of 0, to W(IV), with a proton for each electron", "Reduction of W(V) with n × chloride, at a net charge of 0, to W(IV), with a proton for each electron", "Reduction of W(V) with 2 × chloride, at a net charge of q, to W(IV), with a proton for each electron"], "method": {"solvent": "There are two models of the water, both inside a continuum. The fuller one gives each solute 12 explicit outer waters, beyond any that are bound to its centre. The other has no outer waters. The continuum has no hydrogen bonds, and hydrates small or highly charged ions too weakly, so without outer waters a reaction that neutralises charge is often too favourable by many powers of ten.", "structures": "The learned potential OrbMol-v2, with a cheap continuum and corrections from DFT, searched the number of bound waters, the donors, the protons' places, the shape and the conformation. The lowest forms were then relaxed in B3LYP-D4 by PySCF, in C-PCM water with SMD's radii, with def2-SVP on H to F, def2-TZVP on heavier atoms (less the main groups' f functions), and diffuse functions on N, chalcogens and halogens. They were ranked by their free energy in ωB97M-V, the main method, less 8 kJ/mol for each bound water, which is our estimate of its gain from outer waters. The lowest was given outer waters, as were any close second and any likely form with one or two more bound waters, which may last only among outer ones. The lowest of those was then taken, by that method and the potential's vibrations, or by DFT's own where those were in doubt. It's used in every method. The model with no outer waters uses the form from which that cluster was begun, which needn't be its own lowest. Except under its clusters, a species is described below as it is with no outer waters.", "outer_waters": "The learned potential searched about 250 arrangements of the outer waters on that form, and B3LYP-D4 relaxed the whole of the likeliest cluster in which the solute keeps its protons and ligands. Its vibrations are from one-sided differences of DFT's forces, less the potential's estimate of their anharmonic error. A solute X has the chemical potential of X(H₂O)₁₂, less that of (H₂O)₁₂ at a twelfth of the liquid's concentration. One minimum so stands for the liquid's many arrangements. Bound waters may come off as it relaxes, which leaves more than 12 outer ones, and those further ones are subtracted at water's own chemical potential. The solute's conformation isn't searched again among the waters, so it may keep an inner hydrogen bond that they would really open. A free ligand, or an ion with only water's ligands, usually has the mean of two or three independent searches. Any CCSD(T) value with outer waters is ωB97M-V's, plus what CCSD(T) changes in the reaction without them, in which each proton is for this counted as H₃O⁺ less H₂O. There is none if a species has another form among the waters.", "free_energies": "All methods share the terms for nuclear motion: a rigid rotor with B3LYP-D4's unscaled harmonic vibrations, from differences of its forces, with Grimme's free-rotor entropy for modes under about 100 cm⁻¹. Small imaginary wavenumbers, which waters' nearly free turns often give, count as real. The terms include the spin's multiplicity and the symmetry number, which for a complex and its clusters is that of its donors on the nearest ideal polyhedron, halved if it's chiral and its ligand isn't. A linear complex has the whole molecule's, if that is larger. Other forms, conformers and orbital degeneracy aren't counted. Solutes are at 1 mol/L, and water is the pure liquid.", "stand_ins": "So it searched again, with a closed-shell element standing in for the centre, for the outer waters of [WOCl₂(OH)(H₂O)₂], and for the outer waters of [WCl₂(OH)₂(H₂O)₂]. DFT relaxed both results with the real element, and the second was taken if it was clearly lower or a new form.", "energies": "Final energies are single points by PySCF, in the def2-TZVPD basis with density fitting, in SMD's continuum of water at 25 °C, with SMD18's radii for Br and I and at least 2 Å for each metal. Elements past Kr have def2's scalar-relativistic core potentials, and there is no other relativity, no spin–orbit coupling and no counterpoise correction. The second continuum is C-PCM, with 1.2 times the van der Waals radii (1.32 Å for H, and at least 2.4 Å for metals) and no surface tensions. The values in a vacuum are on the same structures. There most ions with two or more negative charges don't bind their last electrons, which only the basis holds in. Open shells are unrestricted. Several fillings of the centre's open shell were tried where its levels lie close.", "water": "With outer waters, a water molecule's chemical potential is the step from (H₂O)₁₂ to (H₂O)₁₃, by the means of about 16 searches of each. Without them, it's that of one molecule in the continuum, at 55.34 mol/L.", "electrons": "The electron is at the standard hydrogen electrode, with H₂ gas at 1 bar calculated in the same method.", "properties": "Charges, spins and Wiberg's bond orders are of ωB97M-V's orbitals in SMD, in intrinsic atomic orbitals that are built on the free atoms' Hartree–Fock orbitals. The frontier levels are that calculation's too, where the lowest empty one is often a diffuse state, and the dipole is about the centre of mass.", "tests": "Of 464 species that were searched again with twice the starts, 13 came out over 14 kJ/mol lower with outer waters, which is 2.5 powers of ten in a constant, and 13 as much higher. The largest fall was 25 kJ/mol. Of 925 searches of outer waters on ions that had several, 1 ended over 25 kJ/mol above their middle one, or the lower of two. Such a stray is left out, but wouldn't be noticed in a complex with a ligand, which nearly always has only one. In 189 reactions with no outer waters, ωB97M-V/def2-QZVPPD was 2.9 kJ/mol from the main method on average (4.2% of their free energies' mean size). In 189 reactions with no outer waters, ωB97M-V by Psi4 was 0.9 kJ/mol from the main method on average (1.3% of their free energies' mean size).", "runs": "The runs below include those on rival forms, whose warnings needn't apply to the forms that are used."}, "results": [{"model": "with 12 outer waters", "equation": "[WOCl₂(OH)(H₂O)₂] + H⁺ + e⁻ ⇌ [WCl₂(OH)₂(H₂O)₂]", "known_error": "Against 76 potentials that were measured, or follow from measured constants, ωB97M-V's values with 12 outer waters were 0.20 V off on average (34% of their mean size), with a mean error of +0.12. The other methods' average misses were: PBE0-D3(BJ) 0.19, r²SCAN-D4 0.31, CCSD(T) 0.08 (on 12). Between like-charged cases that differ only in the ion or the ligand, the 104 changes were off by 35% of their measured mean size, and 96% of the 83 of 0.2 V or more had the right sign. Within one oxidation state, the 46 changes were off by 14% of their measured mean size, and 100% of the 35 of 0.2 V or more had the right sign. The check of ωB97M-V, whose marks were 0.3 V, 50% and 85%, was passed. For the 4 with this case's charges, the mean error was +0.08. For the 6 with this ligand, the mean error was +0.02, with a standard deviation of 0.19. Too few have this ion to give an error for those.", "scatter": "Independent searches of one solute's outer waters scatter by about 6 kJ/mol, which here is a standard deviation of about 0.08 in the value.", "standard potential against the hydrogen electrode, in V": {"ωB97M-V": -0.46, "PBE0-D3(BJ)": -0.57, "r²SCAN-D4": -0.76}, "agreement": "The 3 methods agree in sign, and span 0.30, or 65% of ωB97M-V's value. They share the structures and the model of the water, whose errors aren't in that spread."}, {"model": "with no outer waters", "equation": "[WOCl₂(OH)(H₂O)₂] + H⁺ + e⁻ ⇌ [WCl₂(OH)₂(H₂O)₂]", "known_error": "Against 76 potentials that were measured, or follow from measured constants, ωB97M-V's values with no outer waters were 0.47 V off on average (83% of their mean size), with a mean error of +0.43. The other methods' average misses were: PBE0-D3(BJ) 0.36, r²SCAN-D4 0.27, LC-ωPBE-D3(BJ) 0.44, CCSD(T) 0.29 (on 12). Between like-charged cases that differ only in the ion or the ligand, the 104 changes were off by 29% of their measured mean size, and 99% of the 83 of 0.2 V or more had the right sign. Within one oxidation state, the 46 changes were off by 18% of their measured mean size, and 100% of the 35 of 0.2 V or more had the right sign. The check of ωB97M-V, whose marks were 0.3 V, 50% and 85%, was missed. For the 4 with this case's charges, the mean error was +0.25. For the 6 with this ligand, the mean error was +0.51, with a standard deviation of 0.38. Too few have this ion to give an error for those.", "standard potential against the hydrogen electrode, in V": {"ωB97M-V": -0.46, "PBE0-D3(BJ)": -0.51, "r²SCAN-D4": -0.72, "LC-ωPBE-D3(BJ)": -0.39}, "agreement": "The 4 methods agree in sign, and span 0.33, or 72% of ωB97M-V's value. They share the structures and the model of the water, whose errors aren't in that spread.", "in_another_continuum": {"ωB97M-V in C-PCM": -0.42}}], "change_per_unit_of_pH_V": -0.059, "free_energy's_parts_kJ_per_mol, with H₂ as the reductant": {"ωB97M-V energy in a vacuum": 27.1, "ωB97M-V SMD solvation": -11.8, "B3LYP-D4 nuclear motion, with spin and symmetry": 28.7, "total with no outer waters": 44.0, "ωB97M-V change to the model with outer waters": 0.7, "total with 12 outer waters": 44.7}, "species": [{"species": "[WOCl₂(OH)(H₂O)₂]", "spin": "doublet", "spins_tried": ["doublet"], "ωB97M-V_⟨S²⟩": 0.756, "coordination_number": 6, "shape": "distorted octahedral", "opposite_each_other": ["Cl and H₂O", "Cl and OH", "H₂O and O"], "bonds_to_the_centre": [{"donor": "Cl", "B3LYP-D4_lengths_Å": [2.367, 2.426], "ωB97M-V_bond_orders": [0.72, 0.61]}, {"donor": "O", "B3LYP-D4_lengths_Å": [1.708], "ωB97M-V_bond_orders": [1.88]}, {"donor": "OH", "B3LYP-D4_lengths_Å": [1.948], "ωB97M-V_bond_orders": [0.76]}, {"donor": "H₂O", "B3LYP-D4_lengths_Å": [2.157, 2.351], "ωB97M-V_bond_orders": [0.35, 0.21]}], "ωB97M-V_charges_e": {"W": 1.7, "Cl, on average": -0.51, "O": -0.6, "OH": -0.45, "H₂O, on average": 0.18}, "ωB97M-V_spin_on_the_centre": 0.95, "most_positive_proton": {"on": "O", "ωB97M-V_charge_e": 0.453, "B3LYP-D4_bond_length_Å": 0.975}, "ωB97M-V_levels_eV": {"highest filled": -8.413, "lowest empty": -0.2}, "ωB97M-V_dipole_D": 13.52, "ωB97M-V_SMD_solvation_energy_kJ_per_mol": -140.2, "B3LYP-D4_zero_point_energy_kJ_per_mol": 177.5, "symmetry_number": 0.5, "searched": {"relaxations by the learned potential": 132, "constitutions ranked by DFT": 10, "forms that DFT began to relax": 7}, "other_forms": [{"form": "[WOCl₂(OH)(H₂O)]", "spin": "doublet", "shape": "square pyramidal", "donors": {"Cl": 2, "H₂O": 1, "OH": 1, "O": 1}, "free_energy_above_it_with_no_outer_waters_kJ_per_mol": {"ωB97M-V": 20.4, "PBE0-D3(BJ)": 13.3, "r²SCAN-D4": 18.2, "LC-ωPBE-D3(BJ)": 18.5}}], "B3LYP-D4_harmonic_wavenumbers_cm⁻¹": "99 121 125 156 158 173 178 179 199 232 247 258 284 296 322 337 360 434 573 594 690 742 977 1563 1585 3701 3740 3756 3774 3820", "B3LYP-D4_atoms_Å": "W 0.000 0.000 0.000; Cl 0.680 -2.158 -0.697; Cl 1.206 -0.141 2.101; O 1.133 0.938 -0.869; O -1.577 -0.089 -1.139; O -1.524 -1.126 1.391; O -1.039 1.691 0.844; H -1.006 1.862 1.802; H -1.957 1.843 0.553; H -1.433 -1.090 2.358; H -1.716 -0.882 -1.681; H -2.465 -0.980 1.195", "its_clusters_with_outer_waters": [{"hydrogen_bonds_given_to_the_outer_waters": 5, "hydrogen_bonds_taken_from_them": 2, "ωB97M-V_charge_on_them_e": 0.33, "B3LYP-D4_bonds_to_the_centre_Å": {"Cl": [2.404, 2.449], "O": [1.716], "OH": [1.951], "H₂O": [2.088, 2.307]}, "ωB97M-V_chemical_potential_less_that_with_no_outer_waters_kJ_per_mol": -21.9}], "the_first_cluster's_B3LYP-D4_atoms_Å": "W 0.000 0.000 0.000; Cl 1.623 -1.125 -1.369; Cl 1.732 0.996 1.416; O -0.225 1.378 -0.998; O -1.384 -1.233 -0.607; O 0.417 -1.740 1.457; O -1.377 0.500 1.487; H -1.090 0.831 2.396; H -2.205 -0.071 1.631; H 0.987 -1.605 2.261; H -1.156 -2.011 -1.179; H -0.396 -2.226 1.769; O -4.055 -0.864 -0.742; H -4.437 -1.652 -1.157; H -3.072 -0.998 -0.782; O -1.799 -3.065 2.187; H -1.844 -3.448 3.076; H -2.505 -2.370 2.149; O -5.010 0.251 3.772; H -5.208 -0.313 4.534; H -4.423 0.969 4.125; O 1.943 -1.683 3.671; H 2.413 -2.554 3.579; H 2.628 -0.998 3.690; O -0.891 -4.941 0.279; H -1.319 -4.324 0.912; H 0.068 -4.807 0.442; O -0.419 -1.200 4.974; H -1.063 -1.761 4.513; H 0.450 -1.438 4.570; O -0.842 1.239 3.933; H -0.661 0.364 4.378; H -0.042 1.774 4.055; O -3.480 -0.968 1.909; H -3.929 -0.957 1.030; H -4.088 -0.556 2.579; O 1.762 -4.074 0.728; H 1.371 -3.175 0.825; H 2.316 -4.033 -0.067; O 3.068 -4.085 3.155; H 2.643 -4.195 2.270; H 2.724 -4.812 3.696; O -3.324 2.244 4.576; H -2.404 1.924 4.412; H -3.356 2.448 5.523; O -0.956 -3.493 -2.047; H -0.041 -3.483 -2.368; H -0.940 -4.086 -1.252"}, {"species": "[WCl₂(OH)₂(H₂O)₂]", "spin": "triplet", "spins_tried": ["triplet", "singlet"], "ωB97M-V_⟨S²⟩": 2.009, "coordination_number": 6, "shape": "octahedral", "opposite_each_other": ["Cl and Cl", "H₂O and OH", "H₂O and OH"], "bonds_to_the_centre": [{"donor": "Cl", "B3LYP-D4_lengths_Å": [2.436, 2.436], "ωB97M-V_bond_orders": [0.57, 0.57]}, {"donor": "OH", "B3LYP-D4_lengths_Å": [1.924, 1.924], "ωB97M-V_bond_orders": [0.9, 0.9]}, {"donor": "H₂O", "B3LYP-D4_lengths_Å": [2.194, 2.196], "ωB97M-V_bond_orders": [0.32, 0.32]}], "ωB97M-V_charges_e": {"W": 1.56, "Cl, on average": -0.58, "H₂O, on average": 0.2, "OH, on average": -0.4}, "ωB97M-V_spin_on_the_centre": 1.84, "most_positive_proton": {"on": "O", "ωB97M-V_charge_e": 0.447, "B3LYP-D4_bond_length_Å": 0.973}, "ωB97M-V_levels_eV": {"highest filled": -7.896, "lowest empty": 0.425}, "ωB97M-V_dipole_D": 11.54, "ωB97M-V_SMD_solvation_energy_kJ_per_mol": -152.0, "B3LYP-D4_zero_point_energy_kJ_per_mol": 204.0, "symmetry_number": 2, "searched": {"relaxations by the learned potential": 264, "constitutions ranked by DFT": 21, "forms that DFT began to relax": 14}, "other_forms": [{"form": "[WOCl₂(H₂O)₃]", "spin": "singlet", "shape": "octahedral", "donors": {"Cl": 2, "O": 1, "H₂O": 3}, "free_energy_above_it_with_no_outer_waters_kJ_per_mol": {"ωB97M-V": 21.9, "PBE0-D3(BJ)": 37.5, "r²SCAN-D4": 48.8, "LC-ωPBE-D3(BJ)": 42.0}}], "B3LYP-D4_harmonic_wavenumbers_cm⁻¹": "66 89 97 113 139 143 157 171 179 220 234 275 278 283 331 368 388 403 441 603 626 641 656 788 792 1574 1579 3714 3717 3728 3732 3787 3788", "B3LYP-D4_atoms_Å": "W 0.000 0.000 0.000; Cl 2.047 0.695 1.124; Cl -1.911 -0.888 -1.223; O 1.239 -0.467 -1.752; O 0.541 -2.078 0.448; O -0.991 0.073 1.647; O -0.296 1.762 -0.713; H 1.456 -2.317 0.678; H 0.180 -2.812 -0.080; H -1.927 -0.186 1.602; H 2.198 -0.608 -1.665; H 0.344 2.447 -0.457; H 0.922 -1.092 -2.427", "its_clusters_with_outer_waters": [{"hydrogen_bonds_given_to_the_outer_waters": 4, "hydrogen_bonds_taken_from_them": 2, "ωB97M-V_charge_on_them_e": 0.3, "B3LYP-D4_bonds_to_the_centre_Å": {"Cl": [2.434, 2.47], "OH": [1.937, 1.942], "H₂O": [2.134, 2.185]}, "ωB97M-V_chemical_potential_less_that_with_no_outer_waters_kJ_per_mol": -21.2}], "the_first_cluster's_B3LYP-D4_atoms_Å": "W 0.000 0.000 0.000; Cl 1.548 1.164 1.474; Cl -1.567 -1.171 -1.509; O 1.603 -0.102 -1.481; O 0.879 -1.885 0.478; O -1.279 -0.185 1.443; O -0.512 1.693 -0.801; H 1.713 -1.913 1.048; H 1.045 -2.513 -0.288; H -2.116 -0.626 1.222; H 2.505 -0.435 -1.154; H -0.080 2.482 -0.435; H 1.397 -0.606 -2.312; O 3.145 -1.969 1.791; H 3.447 -2.899 1.666; H 3.609 -1.466 1.087; O 4.095 -3.529 -1.398; H 4.530 -3.948 -2.156; H 3.118 -3.568 -1.580; O 3.958 -0.874 -0.653; H 4.180 -1.748 -1.047; H 4.562 -0.196 -1.044; O 2.779 2.385 -2.164; H 2.242 1.584 -1.982; H 2.573 2.623 -3.080; O 1.420 -3.436 -1.597; H 0.916 -4.285 -1.560; H 1.143 -2.946 -2.401; O 1.374 -5.845 1.359; H 2.247 -5.396 1.287; H 0.783 -5.211 1.829; O 0.914 -1.598 -3.620; H 1.383 -1.550 -4.468; H -0.023 -1.442 -3.823; O 5.271 1.276 -1.715; H 5.729 1.125 -2.555; H 4.429 1.734 -1.957; O -0.493 -4.091 2.454; H -1.066 -4.527 3.102; H -1.046 -4.011 1.637; O 0.089 -5.709 -0.996; H 0.045 -6.550 -1.474; H 0.599 -5.878 -0.156; O -1.864 -4.030 0.061; H -1.267 -4.653 -0.410; H -1.756 -3.179 -0.406; O 3.846 -4.565 1.115; H 4.069 -4.311 0.186; H 4.634 -5.000 1.473"}], "run_times": ["a search by a learned potential (OrbMol-v2, with a cheap continuum), with single points and forces by B3LYP-D4 in C-PCM water in PySCF, 3 runs (15 to 16 atoms): 193 to 253 s each on 8 vCPUs (AMD EPYC).", "relaxation of the likeliest forms by B3LYP-D4 in C-PCM water, in PySCF, 3 runs (12 to 16 atoms): 279 to 420 s each on 8 vCPUs (AMD EPYC).", "a search by a learned potential (OrbMol-v2, with a cheap continuum), with single points by B3LYP-D4 in C-PCM water in PySCF (3 atoms): 18 s on 8 vCPUs (AMD EPYC).", "relaxation of the likeliest forms by B3LYP-D4 in C-PCM water, in PySCF (3 atoms): 17 s on 4 vCPUs (AMD EPYC).", "vibrations by B3LYP-D4 in C-PCM water, in PySCF, 2 runs (2 to 3 atoms): 5 to 7 s each on 4 vCPUs (AMD EPYC).", "def2-TZVPD single points in PySCF, in four functionals in SMD water, and in ωB97M-V also in C-PCM and a vacuum, 12 runs (2 to 13 atoms): 5 to 475 s each on 4 vCPUs (AMD EPYC, Intel Xeon).", "vibrations by B3LYP-D4 in C-PCM water, in PySCF, 4 runs (9 to 13 atoms): 104 to 240 s each on 16 vCPUs (AMD EPYC).", "a search of outer waters by a learned potential (OrbMol-v2, with a cheap continuum), 2 runs (48 to 49 atoms): 584 to 860 s each on 32 vCPUs (Intel Xeon).", "relaxation with outer waters by B3LYP-D4 in C-PCM water, in PySCF, 4 runs (48 to 49 atoms): 873 to 1,494 s each on 16 vCPUs (AMD EPYC, Intel Xeon).", "a search of outer waters by a learned potential (OrbMol-v2, with a cheap continuum), with a closed-shell stand-in for the centre, 2 runs (48 to 49 atoms): 559 to 819 s each on 32 vCPUs (Intel Xeon).", "vibrations with outer waters by B3LYP-D4 in C-PCM water, in PySCF, 6 runs (48 to 49 atoms): 1,391 to 1,954 s each on 32 vCPUs (AMD EPYC, Intel Xeon).", "def2-TZVPD single points in PySCF, in three functionals in SMD water, 2 runs (48 to 49 atoms): 1,437 to 1,691 s each on 16 vCPUs (AMD EPYC, Intel Xeon).", "relaxation by B3LYP-D4 in C-PCM water, in PySCF (2 atoms): 17 s on 4 vCPUs (AMD EPYC)."]}